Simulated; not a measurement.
{"fragment": "SiH2Cl", "formula": "SiH2Cl", "face": "Mo₃Si(110)", "about": "Part of a network of reactions for the thermal atomic layer deposition of Mo3Si on itself. The slab was cut from the crystal at rev-vdW-DF2's lattice (a = 4.891 Å), and is 6.7 Å thick, with its lowest 44% of atoms held and Si outermost. In rev-vdW-DF2 it had the lowest surface energy of 15 endings of 5 low-index faces that aren't polar, each in its smallest cell, at chemical potentials midway between those of the film's equilibria with its two neighbouring solids. In rev-vdW-DF2's tests of this slab with Cl, CO and an adatom, a finer k-mesh than the energies' moved an energy of adsorption by up to 0.008 eV (0.5%), a wider cell (where the site was the same) by 0.005 eV (0.3%), and more held layers by 0.05 eV (3.1%), where the percentages are of those energies' mean size.", "method": "Plane-wave PAW DFT. rev-vdW-DF2 made the structures and vibrations, from starts that learned potentials proposed, and r²SCAN+rVV10, optB88-vdW and RPBE are single points on those structures. optB88-vdW is close kin to rev-vdW-DF2, so their agreement shows little, and RPBE has no dispersion, so it binds large fragments too weakly. A star marks what is adsorbed. Each fragment is alone in its cell on a clean face, where a film that grows is crowded and rough. Energies are electronic, with no zero-point energy unless they say so. The slab is Mo48Si24, with its lowest 32 atoms held, in a cell of 1.35 nm² by 22.5 Å, with a dipole correction. Its k-mesh is 2×2 shifted for structures and 3×3 shifted for energies, which are extrapolated from a Gaussian smearing of 0.2 eV. Each energy had a search for lower electronic states. rev-vdW-DF2's also tested for a magnet, and the other methods have spin only where it found one. Free molecules and solids were relaxed in rev-vdW-DF2 too, in cells and meshes of their own, and each method has one cutoff for them and the slab. Atoms count as bonded within 1.22 times the sum of their covalent radii plus 0.1 Å, and hollows of different stacking aren't told apart. Wavenumbers are with the slab held still, so by the reduced mass the stretch of a bond to one of its atoms is too low, by up to about half where that atom is much the lighter.", "search": "The learned potential PET-MAD relaxed 40 starts, which were made by docking it at random sites. It then tried 16 changes to the lowest. Another learned potential relaxed 96 more starts. DFT relaxed 5 of the proposed structures.", "known_errors": ["Against 9 binding energies of H, O and small molecules on Ru, Rh and Ir, derived from measurements, the mean absolute error was 0.33 eV (29% of the mean size) in rev-vdW-DF2, 0.49 (43%) in r²SCAN+rVV10, 0.33 (29%) in optB88-vdW and 0.29 (25%) in RPBE. In rev-vdW-DF2, all of them were too strong. RPBE's error is mostly that of NH₃ and two alkanes, which it binds too weakly or not at all. In rev-vdW-DF2, 7 differences between them of over 0.2 eV (0.61 on average) were 25% off, and 100% had the right sign. So rev-vdW-DF2 missed our pass mark (0.2 eV and 25%, with differences under 50% off and 85% right in sign). Trends between faces are barely tested. No measured case had a halogen, a precursor or a large ligand, or was on Mo or a compound.", "A random 75 early fragments were searched again, about three times as hard and from another seed. In rev-vdW-DF2 that found a state over 0.1 eV lower (3% of a mean formation energy) in 6 of them, by at most 0.8 eV. The larger ones among them had had about 50 to 65 starts on PET-MAD, where later ones have 112."], "formation_energy_eV": {"reaction": "SiH4(g) + HCl(g) → SiH2Cl* + 1.5 H2(g)", "rev-vdW-DF2": -1.98, "r²SCAN+rVV10": -2.02, "optB88-vdW": -1.93, "RPBE": -1.35, "range": "0.67 eV, 37% of their mean size (0.09 eV without RPBE)", "signs": "agree"}, "in_rev-vdW-DF2": {"bonded": "Si to 2 Mo and 2 Si; H to 1 Mo", "bonds_to_the_slab_Å": {"Si1–Mo(s)": [2.51, 2.77], "Si1–Si(s)": [2.73, 2.77], "H3–Mo(s)": [1.85]}, "own_bonds_Å": {"Si1–H2": 1.5, "Si1–H3": 1.69, "Si1–Cl4": 2.15}, "bader_charge_e": -0.37, "bader_charges_e": {"Si1": 1.53, "H2": -0.62, "H3": -0.55, "Cl4": -0.72}, "work_function_eV": {"clean": 4.7, "with_it": 5.04}, "d_band_centre_of_the_bonded_atoms_when_clean_eV": -0.28, "largest_move_of_a_slab_atom_Å": 0.16, "wavenumbers_cm-1": "55 66 134 195 284 430 534 693 745 1222 1456 2093", "poses_and_their_eV_above_it_on_the_structures_mesh": [["Si to 2 Mo and 2 Si; H to 1 Mo", 0.0], ["Si to 2 Mo and 2 Si; H to 1 Mo", 0.02], ["Si to 3 Mo and 1 Si; H to 1 Mo", 0.24], ["Si to 1 Mo and 1 Si; H to 1 Mo; Cl to 1 Mo", 0.31], ["Si to 2 Mo and 1 Si; H to 1 Mo; Cl to 1 Mo", 0.31]], "structure_Å": "Si1 0.00 0.00 1.69; H2 -0.02 1.11 2.70; H3 1.67 0.03 1.41; Cl4 0.11 -1.70 3.00; Mo(s) -1.27 -0.14 -0.47; Mo(s) 1.78 0.09 -0.43; Si(s) 0.30 -2.14 -0.05; Si(s) 0.20 2.11 -0.04"}, "run_times": ["a search for a fragment's poses with the learned potential PET-MAD (76 atoms): 143 s on 16 vCPUs (AMD EPYC).", "relaxations with a learned potential, and not DFT (76 atoms): 12 s on one shared H100.", "rev-vdW-DF2 relaxation of a slab, 6 runs (72 to 76 atoms): 31 to 97 s each on 16 vCPUs (AMD EPYC).", "rev-vdW-DF2 single point on a slab, with a search for lower electronic states, 3 runs (72 to 76 atoms): 19 to 335 s each on 16 vCPUs (AMD EPYC).", "r²SCAN+rVV10 single point on a slab, with a search for lower electronic states, 2 runs (72 to 76 atoms): 95 to 193 s each on 16 vCPUs (AMD EPYC).", "optB88-vdW single point on a slab, with a search for lower electronic states, 2 runs (72 to 76 atoms): 30 to 65 s each on 16 vCPUs (AMD EPYC).", "RPBE single point on a slab, with a search for lower electronic states, 2 runs (72 to 76 atoms): 39 to 58 s each on 16 vCPUs (AMD EPYC).", "rev-vdW-DF2 force constants of an adsorbate by finite differences in the DFT code (76 atoms): 347 s on 16 vCPUs (AMD EPYC)."]}